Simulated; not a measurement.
{"formula": "PN2H", "space_group": "P2/c", "property": "dielectric response", "method": {"name": "r²SCAN perturbation theory, at 0 K", "program": "dft"}, "notes": ["Harmonic stretches of bonds to H lie several per cent above the real ones.", "Any group that turns in the real crystal, and would add to the static permittivity, is held here in one orientation.", "The indices and the reflectance, at normal incidence, hold well below the gap and above the vibrations, and the polarisability is by Clausius and Mossotti's relation. A single permittivity is a mean over directions, and the single index and the reflectance follow from the mean electronic permittivity. The principal indices are listed lowest first, and the birefringence is their spread.", "Tensors have x along a and y in the plane of a and b, and a Born tensor is that of the atom at its site's listed position, with a row for each direction of the field. An element's sites are numbered in the structure's order.", "The listed frequencies are harmonic, at Γ and transverse, with each degenerate set given once. Stability away from Γ wasn't calculated.", "The remaining notes are on the crystal's structure and ground state.", "A real form can lie above another if it is made at high pressure or temperature. DFT can also misrank two forms, as r²SCAN puts rutile above anatase, and hcp Co above bcc.", "The gap in r²SCAN is typically 20 to 30% too narrow, by our tests."], "values": {"static_permittivity": 8.77, "electronic_permittivity": 3.65, "ionic_permittivity": 5.12, "refractive_index": 1.91, "principal_refractive_indices": [1.878, 1.91, 1.939], "birefringence": 0.061, "reflectance_below_the_gap": 0.098, "electronic_polarisability_Å3_per_formula_unit": 4.17, "static_permittivity_tensor": [[6.47, 0, -0.39], [0, 8.38, 0], [-0.39, 0, 11.4]], "electronic_permittivity_tensor": [[3.76, 0, 0.02], [0, 3.65, 0], [0.02, 0, 3.53]], "born_charges_e": [{"site": "P1", "mean": 3.97, "tensor": [[4.09, -0.81, 0.74], [0.17, 3.9, -0.09], [-0.2, 0.36, 3.93]]}, {"site": "P2", "mean": 3.97, "tensor": [[4.43, -0.3, -0.61], [0.79, 3.85, -0.27], [0.35, 0.19, 3.62]]}, {"site": "N1", "mean": -2.45, "tensor": [[-3.05, 0, -1.56], [0, -1.69, 0], [-1.26, 0, -2.61]]}, {"site": "N2", "mean": -2.42, "tensor": [[-4.22, 0, 0.43], [0, -1.6, 0], [-0.11, 0, -1.42]]}, {"site": "N3", "mean": -1.98, "tensor": [[-1.73, 0.18, 0.03], [-0.12, -1.27, -0.14], [0.02, -0.24, -2.92]]}, {"site": "N4", "mean": -2.34, "tensor": [[-2.12, -0.83, 0.28], [-0.93, -3.09, 0.49], [0.36, 0.49, -1.8]]}, {"site": "N5", "mean": -1.98, "tensor": [[-1.96, -0.47, 0.11], [-0.41, -2.57, 0.42], [0.14, 0.47, -1.41]]}, {"site": "H1", "mean": 0.41, "tensor": [[0.56, -0.01, -0.03], [-0.01, 0.48, -0.02], [-0.12, -0.03, 0.18]]}, {"site": "H2", "mean": 0.38, "tensor": [[0.38, -0.13, 0.03], [-0.16, 0.35, 0.05], [0.13, 0.03, 0.42]]}], "infrared_active_frequencies_cm-1": [162, 176, 183, 240, 251, 268, 317, 322, 331, 361, 380, 403, 419, 428, 430, 477, 480, 536, 544, 565, 570, 606, 670, 694, 825, 831, 832, 846, 889, 910, 924, 926, 989, 1178, 1232, 1277, 1307, 1321, 1327, 1356, 1409, 3458, 3460, 3482, 3490], "permittivity_that_each_adds": [1.52, 0.13, 0.19, 0.14, 0.08, 0.01, 0.05, 0.01, 0.12, 0.01, 0.21, 0.01, 0.15, 0.44, 0.06, 0.11, 0.26, 0.1, 0.03, 0.08, 0.05, 0.04, 0.05, 0.01, 0.06, 0.2, 0.0, 0.04, 0.09, 0.04, 0.16, 0.15, 0.0, 0.09, 0.13, 0.0, 0.17, 0.06, 0.02, 0.0, 0.03, 0.0, 0.01, 0.0, 0.0], "other_optical_frequencies_cm-1": [87, 125, 138, 147, 181, 222, 277, 291, 298, 302, 326, 368, 383, 402, 434, 448, 469, 487, 513, 534, 546, 588, 588, 647, 670, 736, 758, 790, 798, 841, 851, 891, 905, 908, 950, 978, 1193, 1217, 1280, 1300, 1311, 1342, 1348, 1385, 3449, 3450, 3480, 3484], "highest_polar_longitudinal_frequency_cm-1": 3495}, "structure": {"cell": {"a": 7.924, "b": 4.845, "c": 8.207, "beta": 108.64}, "sites": [["P", "4g", 0.182, 0.1884, 0.3824], ["P", "4g", 0.3177, 0.2934, 0.7679], ["N", "2e", 0, 0.2797, 0.25], ["N", "2f", 0.5, 0.8022, 0.25], ["N", "4g", 0.1654, 0.2832, 0.5726], ["N", "4g", 0.245, 0.1246, 0.8976], ["N", "4g", 0.3382, 0.3805, 0.3401], ["H", "4g", 0.0374, 0.3053, 0.5716], ["H", "4g", 0.46, 0.2909, 0.3677]], "relaxed_in": "r²SCAN", "starting_structure": "a calculated one from the Materials Project"}, "ground_state": {"method": "r²SCAN", "program": "dft", "energy_above_hull_meV_per_atom": 9, "magnetic_order": "none"}, "notes_on_the_results": {"notes": ["Of the 5.12 that the ions add to the mean permittivity, 1.52 comes from the vibration at 162 cm⁻¹ (kinetic energy 74% H and 23% N) and 0.44 from that at 428 cm⁻¹ (53% N, 31% H and 16% P). The polar vibrations' mean frequency, weighted by what each adds and taken over inverse squares, is 249 cm⁻¹.", "The lowest optical vibration's kinetic energy is 58% N and 40% P, and the highest one's 93% H.", "The structure's symmetry forbids piezoelectricity.", "The remaining notes are on the crystal's structure and ground state.", "The crystal lies 9 meV per atom above another structure of this formula, one from the Materials Project in space group P2_12_12_1."], "on_the_method": {"known_error": "In our tests against measurements, in r²SCAN, electronic permittivities of main-group and closed-shell compounds were typically 4% too high (65 crystals), and static ones under 20 were 4% off (85, mostly measured at room temperature), but no tested crystal was molecular or hydrogen-bonded."}}, "run_times": {"this_property": ["r²SCAN DFPT Γ-point phonons, permittivity and Born charges with their ground state (32 atoms, 32 k-points, further k-points of its own for the field's response): 70 s on 16 vCPUs (Intel Xeon)."]}}